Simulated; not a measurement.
{"molecule": "PH2(SiMe3)", "what": "The cross section and rate for the ionisation of (trimethylsilyl)phosphine by electrons, with its polarisability, in the gas", "formula": "C3H11PSi", "ligands": {"SiMe3": "trimethylsilyl"}, "about": "Each species is calculated as one molecule in vacuum, in its lowest form found. Molecules are chosen to fill series, and some have never been made.", "series": ["The ions of MH2(SiMe3), in the gas", "The ions of P(SiMe3)X2, in the gas", "The ions of PH2X, in the gas"], "method": {"structure": "The lowest form found of the neutral, a singlet, from starts that the learned potential OrbMol-v2 proposed. It was relaxed in ωB97X-D3(BJ), in PySCF.", "cross_section": "The binary-encounter-Bethe (BEB) model of Kim and Rudd (Phys. Rev. A 50, 3954), a formula with no fitted constant, on the binding and kinetic energies of Hartree–Fock orbitals from PySCF 2.15.1. Those are in def2-TZVP. The level with the largest share (96%) of the orbital that ωB97X-D3(BJ)'s ion lacks is moved to ωB97M-V's vertical ionisation energy, as is any that lies above that, and the others keep Hartree–Fock's energies, which are often too deep. The rates depend strongly on those levels, so they're rougher than the peak. It's the total over all the ions that a collision gives, but leaves out excitation followed by autoionisation. Orbitals of like energies are listed together. Atoms beyond Ne have that basis uncontracted, and SBKJC core potentials, after Huo and Kim (Chem. Phys. Lett. 319, 576). Ionisation from those cores is left out.", "on_G₀W₀'s_levels": "The same sum, on ωB97X-D3(BJ)'s orbitals in that basis, with their binding energies from PySCF's G₀W₀ (density-fitted, by analytic continuation), and with no level moved. Each estimates a band of the photoelectron spectrum, without spin–orbit coupling, though beyond about 20 eV a real band often breaks up into satellites. Levels that DFT puts deeper than 40 eV only keep DFT's energies, and are marked so. A level's make-up is Löwdin's, in the free atoms' orbitals.", "dipole_and_polarisability": "ωB97M-V without its VV10 term, in PySCF, with all electrons in x2c-TZVPPall and diffuse functions. The polarisability is the electronic part alone, from the dipole in small static fields."}, "checks_against_measurements": ["On 13 measured peak cross sections of main-group molecules (etchants, CO2 and halides of Si, Ga, Ge and Sn), BEB on Hartree–Fock's levels is off by a mean of 1.54 Å² (20.6%), and it misses the limits that were set beforehand (20% in values, 50% in their differences, and 85% of those with the right sign). Its mean signed error is -9.8%, and its largest is 3.71 Å². Its differences between related molecules are 38% off, and 10 of the 11 that are clearly not zero have the right sign. On those 13, BEB on G₀W₀'s levels is off by 22.7%, and misses the limits too. On 7 more (alcohols, oxides of nitrogen and C2H2), which are too few to judge, the two are off by 12.5% and 20.6%, or 16.1% and 19.5% with a rough value for SiMe4.", "The rates, and the cross sections away from the peak, aren't checked.", "On 240 measured photoelectron bands up to 20 eV, of 50 small closed-shell molecules with no metal (matched in order), G₀W₀ is off by a mean of 0.24 eV (1.6%) and at most 1.0 eV, which passes the limit of 3% that was set beforehand. On 58 measured first bands of closed shells, many with heavy atoms, G₀W₀ is off by a mean of 0.15 eV (1.3%) and at most 0.5 eV, which passes the limit of 3% that was set beforehand. Radicals' aren't checked.", "On 16 measured polarisabilities (of hydrides, halides, three metallocenes and OsO4), ωB97M-V is off by a mean of 0.31 Å³ (3.6%), which passes the limit of 6% that was set beforehand, as do its trends. It had no case like this one, so this counts as unchecked."], "vertical_ionisation_energy_eV": {"ωB97M-V": 9.11, "PBE0-D3(BJ)": 8.96, "r²SCAN-D4": 8.89, "B2GP-PLYP-D3(BJ)": 9.05, "CCSD(T)": 9.19}, "Hartree–Fock_orbitals_[binding_eV,kinetic_eV,electrons]": [[9.5, 16.3, 2, "moved to the ionisation energy"], [11.4, 22.4, 2], [11.9, 28.2, 2], [12.2, 24.1, 2], [13.9, 18.3, 2], [14.5, 26.7, 2], [14.9, 25.1, 4], [15.4, 23.3, 6], [17.0, 19.1, 2], [22.7, 10.9, 2], [25.2, 33.0, 4], [26.5, 27.3, 2], [304.9, 435.9, 6]], "BEB_cross_section_Å²": {"10 eV": 0.211, "12 eV": 0.774, "15 eV": 2.4, "20 eV": 6.39, "30 eV": 11.8, "50 eV": 15.8, "70 eV": 16.3, "100 eV": 15.5, "200 eV": 11.8, "500 eV": 6.73, "1000 eV": 4.03}, "its_peak": {"eV": 67, "Å²": 16.3}, "BEB_rate_coefficient_for_Maxwellian_electrons_m³_per_s": {"kT = 2 eV": {"value": 4.6e-16, "with_the_methods'_highest_and_lowest_ionisation_energies": [4.5e-16, 5.1e-16]}, "kT = 3 eV": {"value": 3.6e-15, "with_the_methods'_highest_and_lowest_ionisation_energies": [3.5e-15, 3.8e-15]}, "kT = 5 eV": {"value": 2.3e-14, "with_the_methods'_highest_and_lowest_ionisation_energies": [2.3e-14, 2.4e-14]}, "kT = 10 eV": {"value": 1.2e-13, "with_the_methods'_highest_and_lowest_ionisation_energies": [1.2e-13, 1.2e-13]}}, "on_G₀W₀'s_levels": {"G₀W₀_levels_[binding_eV,kinetic_eV,electrons,make-up]": [[9.3, 17.0, 2, "72% P 3p"], [10.8, 24.1, 2, "38% C 2p, 26% P 3p"], [11.1, 28.8, 2, "67% C 2p"], [11.5, 23.2, 2, "40% C 2p, 21% P 3p"], [13.2, 19.3, 2, "50% H 1s, 35% P 3p"], [13.7, 27.3, 2, "58% C 2p, 39% H 1s"], [14.0, 25.2, 4, "56% C 2p, 38% H 1s"], [14.6, 23.3, 6, "56% C 2p, 33% H 1s"], [15.6, 19.3, 2, "48% C 2p, 23% Si 3s"], [20.0, 11.7, 2, "53% P 3s, 28% H 1s"], [22.2, 33.9, 4, "52% C 2s, 37% H 1s"], [23.1, 26.7, 2, "46% C 2s, 31% H 1s"], [279.0, 435.5, 6, "99% C 1s", "DFT's"]], "BEB_cross_section_Å²": {"10 eV": 0.152, "12 eV": 0.908, "15 eV": 2.96, "20 eV": 7.45, "30 eV": 13.4, "50 eV": 17.5, "70 eV": 18.0, "100 eV": 17.0, "200 eV": 12.8, "500 eV": 7.26, "1000 eV": 4.33}, "its_peak": {"eV": 64, "Å²": 18.0}, "BEB_rate_coefficient_for_Maxwellian_electrons_m³_per_s": {"kT = 2 eV": 5.1e-16, "kT = 3 eV": 4.1e-15, "kT = 5 eV": 2.7e-14, "kT = 10 eV": 1.3e-13}, "agreement": "Its first level, at 9.31 eV, is 2% above ωB97M-V's vertical ionisation energy. Its peak is 10% above that on Hartree–Fock's levels, and its rate at kT = 3 eV is 15% above theirs."}, "in_ωB97M-V": {"dipole_moment_D": 1.44, "mean_polarisability_Å³": 14.1}, "atoms_in_ωB97X-D3(BJ)_Å": "P 0.000 0.000 0.000; H -0.786 1.074 -0.496; H -0.424 0.173 1.344; C 2.542 1.559 -1.478; Si 1.866 1.238 0.238; C 3.082 0.226 1.240; C 1.518 2.861 1.104; H 3.477 2.141 -1.424; H 1.824 2.130 -2.088; H 2.758 0.615 -2.002; H 4.031 0.773 1.367; H 3.303 -0.732 0.744; H 2.683 0.004 2.243; H 0.792 3.465 0.537; H 1.104 2.692 2.110; H 2.443 3.452 1.210", "run_times": ["ωB97X-D3(BJ) relaxations of a neutral species, with its vibrations, and its single points in four functionals and with spin–orbit coupling, and its ions at that structure, its Hartree–Fock orbitals and its dipole in small fields, in PySCF (16 atoms): 628 s on 4 vCPUs (Intel Xeon).", "ωB97X-D3(BJ) single points of a neutral and its cation, with the neutral's Hartree–Fock orbitals and G0W0 levels, in PySCF (16 atoms): 81 s on 4 vCPUs (Intel Xeon)."]}